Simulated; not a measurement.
{"formula": "TlBa2PuO6", "space_group": "C2/m", "property": "relaxed structure and formation energy", "method": {"name": "r²SCAN", "program": "dft", "known_error": "On compounds of Pa to Cm in our tests, with or without rVV10, it missed over 50 measured formation enthalpies by 0.07 to 0.08 eV per atom and 147 volumes by 2.2% on average."}, "notes": ["A learned potential took the relaxation's first steps, and DFT finished it. No distortion of lower symmetry was looked for, except any that an order of spins or orbitals brings, so the crystal may be unstable against one.", "The values with spin–orbit coupling rest on a further run, with no atom moved and the spins started along c. All the others leave it out. With Pa to Cm we haven't tested the coupling's effect on the formation energy against measurement, and it can differ much between functionals and between programs.", "The hull is built from a list of measured and predicted phases of these elements, in the same method. Most of those were relaxed by a learned potential and then loosely by DFT, which in a few left the potential's cell as it was.", "In our tests the cohesive energies of Th to Cm missed by up to 1 eV per atom.", "Without spin–orbit coupling, which lowers free atoms of Tl, Pb, Bi and Po, the cohesive energy is too high.", "The density takes Pu's mass number as 244.", "A label such as O1 counts that element's sites, in the structure's order.", "Our list of phases has no other structure of this formula, so none was compared.", "A partly filled 5f shell has several states in r²SCAN, and a calculation can end in one that is up to 0.1 eV per atom above the lowest, with another gap and another ranking of the magnetic orders.", "The moments on plutonium are the spins alone, without the orbital moment, which opposes the spin and is usually as large or larger. The real moments on plutonium, and their order, may be quite different, or they may vanish.", "Plutonium has no stable isotope, so this crystal is radioactive.", "Its gap is called direct or indirect in the zone of the magnetic cell, which is twice as large as the crystal's primitive cell and folds its bands. r²SCAN puts the filled 5f levels of plutonium too high and the empty ones too low, so the real gap may be much wider than r²SCAN's, as it was by 1.5 to 2 eV in our tests of three dioxides.", "With spin–orbit coupling a gap in r²SCAN is usually too narrow, so it needn't be nearer the real one than the gap without.", "r²SCAN can choose the wrong magnetic order, or give one to a crystal that really has none."], "structure": {"cell": {"a": 10.807, "b": 6.184, "c": 6.459, "beta": 123.14}, "sites": [["Tl", "2a", 0, 0, 0], ["Ba", "4i", 0.2467, 0, 0.7319], ["Pu", "2d", 0, 0.5, 0.5], ["O", "4i", 0.299, 0, 0.1868], ["O", "8j", 0.069, 0.2738, 0.3617]], "relaxed_in": "r²SCAN", "before_relaxation": {"source": "a calculated one from the Alexandria database", "space_group": "C2/m", "cell": {"a": 10.978, "b": 6.292, "c": 6.499, "beta": 122.9}, "sites": [["Tl", "2a", 0, 0, 0], ["Ba", "4i", 0.2465, 0, 0.7277], ["Pu", "2d", 0, 0.5, 0.5], ["O", "4i", 0.3025, 0, 0.1858], ["O", "8j", 0.0705, 0.2756, 0.3637]]}}, "values": {"formation_energy_eV_per_atom": -2.549, "energy_above_hull_meV_per_atom": 34, "cohesive_energy_eV_per_atom": 5.19, "band_gap_eV": 1.3, "gap_is_direct": false, "least_direct_gap_eV": 1.43, "density_g_per_cm3": 7.53, "volume_Å3_per_atom": 18.07, "magnetic_order": "antiferromagnetic", "kind_of_order_is_decided_in_this_method": true, "net_moment_μB_per_formula_unit": 0.0, "formation_energy_with_spin_orbit_eV_per_atom": -2.597, "band_gap_with_spin_orbit_eV": 1.07, "dimensions_of_bonding": 3, "is_polar": false, "nearest_neighbours_Å": {"Pu–O": 2.0, "Tl–O": 2.64, "Ba–O": 2.67}, "neighbours": {"Tl": "6 O (4 at 2.64 and 2 at 2.76 Å) [TlO₆ octahedron, angles 80 to 100°]", "Ba": "7 O (5 at 2.67 to 2.76 and 2 at 3.22 Å) [2 more O at 3.55 Å]", "Pu": "6 O (2 at 2.00 and 4 at 2.01 Å) [PuO₆ octahedron]", "O1": "1 Pu at 2.00 Å, 3 Ba (1 at 2.67 and 2 at 3.22 Å) and 1 Tl at 2.76 Å", "O2": "1 Pu at 2.01 Å, 1 Tl at 2.64 Å and 2 Ba at 2.69 and 2.76 Å"}, "shortest_distances_of_other_pairs_Å": {"Ba–Pu": 3.77, "Tl–Ba": 3.86}, "lowest_mixture_of_other_formulas": [{"formula": "Ba2PuO5", "space_group": "C2/c", "share_of_atoms": 0.667, "formation_energy_eV_per_atom": -3.04, "structure_is_from": "Alexandria"}, {"formula": "Tl4O3", "space_group": "P2_1/m", "share_of_atoms": 0.117, "formation_energy_eV_per_atom": -0.727, "structure_is_from": "the Materials Project"}, {"formula": "Tl2BaO4", "space_group": "Pnma", "share_of_atoms": 0.117, "formation_energy_eV_per_atom": -1.443, "structure_is_from": "the Materials Project"}, {"formula": "BaPuO4", "space_group": "Pbcm", "share_of_atoms": 0.1, "formation_energy_eV_per_atom": -3.025, "structure_is_by_analogy": true}], "energy_above_that_mixture_meV_per_atom": 34}, "notes_on_the_results": {"notes": ["Through its 6 O, Tl shares edges with 6 Ba, and corners with 2 Ba and 6 Pu. Through its 7 O, Ba shares edges with 3 Tl, 4 Ba and 3 Pu, and corners with 1 Tl, 2 Ba and 1 Pu. Through its 6 O, Pu shares edges with 6 Ba, and corners with 6 Tl and 2 Ba.", "The formation energy is relative to hcp Tl, bcc Ba, distorted δ-Pu (not its usual form, antiferromagnetic in r²SCAN, unlike the real metal) and O₂ molecules."]}, "run_times": {"relaxation_and_ground_state": ["The learned potential PET-OMat, first guess at the structure, which DFT may not use (10 atoms): 11 s on 4 vCPUs (AMD EPYC).", "r²SCAN single point, 9 runs: from 19 s (10 atoms, 48 k-points, spin-polarised, light settings) to 90 s (20 atoms, 30 k-points, spin-polarised, light settings) on 4 vCPUs (Intel Xeon), summing to 7.0 min.", "r²SCAN single point, 10 runs (spin-polarised): from 15 s (10 atoms, 6×6×6 k-mesh) to 50 s (20 atoms, 24 k-points, light settings) on 16 vCPUs, summing to 4.4 min.", "r²SCAN relaxation (10 atoms, 48 k-points, spin-polarised, 7 steps): 31 s on 16 vCPUs (AMD EPYC).", "r²SCAN single point with band energies, 3 runs (20 atoms, spin-polarised): from 17 s (24 k-points, bands at 10 k-points) to 39 s (108 k-points, bands at 11 k-points) on 16 vCPUs, summing to 86 s.", "r²SCAN+SOC single point with band energies, 2 runs (20 atoms, 24 k-points): 1.7 min (bands at 10 k-points) and 7.5 min (with a search for the band edges over many further k-points) on 16 vCPUs.", "Together these used 4.6 vCPU-hours."]}}